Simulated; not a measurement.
{"formula": "ScHfRuCu", "space_group": "P4mm", "property": "optical response and colour of a metal", "method": {"name": "r²SCAN", "program": "dft", "known_error": "In our tests on 21 metals, its reflectance near 633 nm missed the measured one by 4 percentage points in the median, but by 19 to 28 in copper, TiN and AuAl₂, and in an earlier test by 38 in VN."}, "notes": ["The spectrum is that of independent particles, without local fields or spin–orbit coupling. The free electrons' damping isn't calculated, but taken as 0.1 eV. The transitions between bands are smeared by 0.1 eV, and their lifetimes, which would smooth peaks and dips, are left out.", "A reflectance is a flat surface's at normal incidence, and the colour is that of its mirror reflection in daylight. They and ε are means over polarisations. The film is free-standing and has that mean ε, and the sunlight is AM1.5G. The sphere is far smaller than the wavelength, and a value for a range is a mean over photon energy.", "r²SCAN puts the filled d bands of Cu too high, so any transitions from them begin too low, in a true metal by some tenths of an eV.", "The lowest plasmon is taken as the first energy at which ε₁ rises through zero with an ε₂ under 2, or under 5 if that zero is sharp. The strongest peak of energy loss can lie far higher. Over 8 eV ε₁ often grazes zero, so the plasmon can be many eV wide, and another zero could have counted. Its energy hasn't been tested against measurement."], "structure": {"cell": {"a": 3.231, "c": 6.458}, "sites": [["Sc", "1a", 0, 0, 0], ["Hf", "1a", 0, 0, 0.4912], ["Ru", "1b", 0.5, 0.5, 0.2575], ["Cu", "1b", 0.5, 0.5, 0.7423]], "relaxed_in": "r²SCAN", "starting_structure": "a calculated one from the Alexandria database"}, "values": {"unscreened_plasma_energy_of_free_electrons_eV": 5.0, "least_unscreened_plasma_energy_over_polarisations_eV": 4.63, "polarisation_of_plasmon_and_onset": "along c", "lowest_plasmon_eV": 13.09, "interband_onset_eV": null, "reflectance_percent": {"450 nm": 44, "550 nm": 47, "633 nm": 50, "650 nm": 51}, "permittivity_at_633_nm": {"ε1": 1.6, "ε2": 17}, "interband_ε2": {"0.5 eV": 6.8, "0.75 eV": 16, "1 eV": 21, "1.25 eV": 18, "1.5 eV": 19, "2 eV": 16, "3 eV": 11, "5 eV": 11}, "colour_CIELAB": {"L*": 74, "a*": 1, "b*": 3, "C*": 3}, "sunlight_absorbed_by_an_opaque_piece_percent": 47, "daylight_through_a_10_nm_film_percent": 28, "width_of_hyperbolic_range_eV": 0.0, "absorption_of_a_small_sphere_in_water_um2_per_um3": {"400 to 700 nm": 16, "700 to 1350 nm": 6.3}, "mean_interband_ε2_from_800_to_2500_nm": 17}, "ground_state": {"method": "r²SCAN", "program": "dft", "energy_above_hull_meV_per_atom": 74, "magnetic_order": "none"}, "notes_on_the_results": {"notes": ["The free electrons' plasma energy is 5.00 eV (4.6 across c and 5.7 along c). The plasmon is given for light polarised along c, where the crystal conducts best. That polarisation's ε₁ first rises through zero at 1.61 eV, but with an ε₂ of 13 that is too damped to count as a plasmon. The lowest zero that is sharp, or has little loss, is the plasmon at 13.09 eV.", "Up to 8 eV, the mean ε₂ of the transitions between bands has local peaks of 21 at 1.0 eV and 16 at 4.0 eV. For light polarised along c, the ε₂ of the transitions between bands is already over 1 at 0.3 eV, the lowest energy that is looked at, so no onset is given. A clear window, in which it stays under 1 just above the plasmon, is looked for only where the plasmon lies under 5 eV.", "At 633 nm, by axis, ε is 3.5 + 18i across c and −2.2 + 15i along c. Depending on the polarisation, it reflects 49% across c and 52% along c, a contrast of 3 points.", "Between 0.5 and 5 eV, a small sphere of it in water absorbs with its most prominent peak at 3.13 eV, where its cross-section for each volume is 23 μm² per μm³ and ε is 1.1 + 11i for the polarisation that absorbs most. By 5 eV that cross-section has risen further, to 48. The sphere's plasmon needs ε₁ near −3.5 and a small ε₂.", "From 0.87 eV to 1.60 eV, ε₁ is negative for one polarisation and positive for another, and that is the widest of several such stretches. But to count as hyperbolic it has to be larger in size than ε₂ in both, and no such range is 0.05 eV wide. Within that stretch it comes nearest at 1.32 eV, where ε is 9.0 + 22i across c and −8.8 + 14i along c."]}, "run_times": {"this_property": ["r²SCAN single point with independent-particle optics (4 atoms, 968 k-points, 484-point k-mesh for the optics, 73 bands, k·p interpolation between the k-points): 37 s on 4 vCPUs (AMD EPYC)."]}}